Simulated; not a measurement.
{"material": "amorphous Ge₀.₇Sm₀.₃O₁.₈₅ on GaN", "family": "amorphous insulators on GaN and silicon carbide", "design": {"channel": "GaN", "host": "Ge", "guest": "Sm", "share": 0.3, "nitrogen": 0}, "what": "one periodic stack of amorphous Ge₀.₇Sm₀.₃O₁.₈₅ and GaN(0001), with two interfaces", "formula": "Ga120Sm12Ge28H18N120O83", "method": "Quenched from the melt with the learned potential PET-MAD, and partly relaxed in r²SCAN (our DFT code) with the channel's inner planes held. The barriers use this stack's line-up, HSE06 edges for the channel, and dielectric-dependent PBE0 edges for the vibrating glass. The channel is two mirrored halves, whose backs are capped with hydrogen and face each other across a gap.", "check_against_measurements": {"summary": "Barriers for holes were compared with 18 photoemission values from three groups, mostly of simple oxides on GaN. A change of insulator within one group's values was 0.63 eV off, against 1.03 eV for predicting no change, but among the metal oxides alone it was hardly better than predicting no change. Barriers for electrons failed the same check (1.6 eV off, no better than no change), and oxynitrides, the interface's own dipole and the other properties are unchecked.", "properties": {"barrier for holes": {"bar": "missed, with an error in a change of 0.63 eV, where 0.5 was allowed and predicting no change gives 1.03", "least_change_taken_as_resolved": "0.65 eV"}}, "failed": {"barrier for electrons": "an error in a change of 1.63 eV, against a bar of 0.50 and 1.60 for predicting no change"}}, "known_limit": "Against 12 measured cases on GaN and SiC, ten of this method's conduction edges were within about 0.8 eV, as often high as low. MgO's was about 3 eV too low, and that of an oxide of Al and Ti 1.5 eV too high. So a change in the barrier for electrons between insulators was no better than predicting none. Where our DFT code holds a lanthanide's 4f shell in the core, it uses pslibrary's PAW files with an added f projector. That projector was set by agreement with VASP, so a repeat in VASP isn't wholly independent.", "caveats": ["The learned potential treated Sm as Y. DFT has Sm with its 4f shell in the core, so the edges leave out any 4f levels.", "By our own rule, a cell is partly crystallised if its cations' strongest Bragg peak is over half a perfect crystal's. Glassy ones have 0.15 to 0.4 of it, and some lie between.", "The hybrid's gaps of these glasses can miss those of real films by about 2 eV either way. Silica's is 9.9 eV against a measured 8.9 (Afanas'ev and Stesmans, 2000), and MgO's barriers on GaN are 2.3 eV for holes and 0.1 for electrons, against a measured 1.2 and 2.8 (Supardan and colleagues, 2019)."], "quench_ps": 13.8, "partly_crystallised": false, "strongest_bragg_peak_of_the_cations": 0.311, "barriers_ev": {"electrons": 1.866, "holes": 0.87}, "r2scan_gap_at_one_k_point_ev": 2.067, "largest_force_left_ev_angstrom": 0.079, "structure_from_learned_potential": {"lattice_angstrom": [[9.567, 5.524, 0.0], [-9.567, 5.524, 0.0], [0.0, 0.0, 46.77]], "sites_fractional": [["Ga", 0.9936, 0.4971, 0.6048], ["Ga", 0.1695, 0.8347, 0.5991], ["Ga", 0.0028, 0.9988, 0.5967], ["Ga", 0.1725, 0.3394, 0.6026], ["Ga", 0.3447, 0.6641, 0.6034], ["Ga", 0.3291, 0.1679, 0.5976], ["Ga", 0.5056, 0.5002, 0.5985], ["Ga", 0.6673, 0.8326, 0.5996], ["Ga", 0.5008, 0.0032, 0.5999], ["Ga", 0.6666, 0.3347, 0.5931], ["Ga", 0.833, 0.6659, 0.5988], ["Ga", 0.8386, 0.167, 0.6012], ["N", 0.1696, 0.6622, 0.5903], ["N", 0.3355, 0.003, 0.5855], ["N", 0.1617, 0.1701, 0.5849], ["N", 0.3385, 0.4997, 0.5863], ["N", 0.5016, 0.8364, 0.5868], ["N", 0.4995, 0.3295, 0.5836], ["N", 0.6691, 0.6697, 0.5855], ["N", 0.8339, 0.0, 0.5863], ["N", 0.6729, 0.1688, 0.5865], ["N", 0.8348, 0.5004, 0.5854], ["N", 0.0023, 0.8322, 0.5849], ["N", 0.0013, 0.3363, 0.5883], ["Ga", 0.1672, 0.6649, 0.5462], ["Ga", 0.3338, 0.0005, 0.5441], ["Ga", 0.1659, 0.1682, 0.5438], ["Ga", 0.3333, 0.4998, 0.5448], ["Ga", 0.4996, 0.833, 0.5449], ["Ga", 0.4989, 0.3329, 0.5427], ["Ga", 0.667, 0.6672, 0.5441], ["Ga", 0.833, 0.0001, 0.5443], ["Ga", 0.6677, 0.1655, 0.544], ["Ga", 0.8356, 0.5014, 0.5437], ["Ga", 0.0006, 0.8332, 0.5437], ["Ga", 0.0006, 0.3342, 0.5459], ["N", 0.0, 0.5, 0.5307], ["N", 0.1667, 0.8333, 0.5307], ["N", 0.0, 0.0, 0.5307], ["N", 0.1667, 0.3333, 0.5307], ["N", 0.3333, 0.6667, 0.5307], ["N", 0.3333, 0.1667, 0.5307], ["N", 0.5, 0.5, 0.5307], ["N", 0.6667, 0.8333, 0.5307], ["N", 0.5, 0.0, 0.5307], ["N", 0.6667, 0.3333, 0.5307], ["N", 0.8333, 0.6667, 0.5307], ["N", 0.8333, 0.1667, 0.5307], ["Ga", 0.0, 0.5, 0.4888], ["Ga", 0.1667, 0.8333, 0.4888], ["Ga", 0.0, 0.0, 0.4888], ["Ga", 0.1667, 0.3333, 0.4888], ["Ga", 0.3333, 0.6667, 0.4888], ["Ga", 0.3333, 0.1667, 0.4888], ["Ga", 0.5, 0.5, 0.4888], ["Ga", 0.6667, 0.8333, 0.4888], ["Ga", 0.5, 0.0, 0.4888], ["Ga", 0.6667, 0.3333, 0.4888], ["Ga", 0.8333, 0.6667, 0.4888], ["Ga", 0.8333, 0.1667, 0.4888], ["N", 0.1667, 0.6667, 0.4752], ["N", 0.3333, 1.0, 0.4752], ["N", 0.1667, 0.1667, 0.4752], ["N", 0.3333, 0.5, 0.4752], ["N", 0.5, 0.8333, 0.4752], ["N", 0.5, 0.3333, 0.4752], ["N", 0.6667, 0.6667, 0.4752], ["N", 0.8333, 1.0, 0.4752], ["N", 0.6667, 0.1667, 0.4752], ["N", 0.8333, 0.5, 0.4752], ["N", 0.0, 0.8333, 0.4752], ["N", 1.0, 0.3333, 0.4752], ["Ga", 0.1667, 0.6667, 0.4333], ["Ga", 0.3333, 1.0, 0.4333], ["Ga", 0.1667, 0.1667, 0.4333], ["Ga", 0.3333, 0.5, 0.4333], ["Ga", 0.5, 0.8333, 0.4333], ["Ga", 0.5, 0.3333, 0.4333], ["Ga", 0.6667, 0.6667, 0.4333], ["Ga", 0.8333, 1.0, 0.4333], ["Ga", 0.6667, 0.1667, 0.4333], ["Ga", 0.8333, 0.5, 0.4333], ["Ga", 0.0, 0.8333, 0.4333], ["Ga", 1.0, 0.3333, 0.4333], ["N", 0.0, 0.5, 0.4196], ["N", 0.1667, 0.8333, 0.4196], ["N", 0.0, 0.0, 0.4196], ["N", 0.1667, 0.3333, 0.4196], ["N", 0.3333, 0.6667, 0.4196], ["N", 0.3333, 0.1667, 0.4196], ["N", 0.5, 0.5, 0.4196], ["N", 0.6667, 0.8333, 0.4196], ["N", 0.5, 0.0, 0.4196], ["N", 0.6667, 0.3333, 0.4196], ["N", 0.8333, 0.6667, 0.4196], ["N", 0.8333, 0.1667, 0.4196], ["Ga", 0.0, 0.5, 0.3778], ["Ga", 0.1667, 0.8333, 0.3778], ["Ga", 0.0, 0.0, 0.3778], ["Ga", 0.1667, 0.3333, 0.3778], ["Ga", 0.3333, 0.6667, 0.3778], ["Ga", 0.3333, 0.1667, 0.3778], ["Ga", 0.5, 0.5, 0.3778], ["Ga", 0.6667, 0.8333, 0.3778], ["Ga", 0.5, 0.0, 0.3778], ["Ga", 0.6667, 0.3333, 0.3778], ["Ga", 0.8333, 0.6667, 0.3778], ["Ga", 0.8333, 0.1667, 0.3778], ["N", 0.1667, 0.6667, 0.3641], ["N", 0.3333, 1.0, 0.3641], ["N", 0.1667, 0.1667, 0.3641], ["N", 0.3333, 0.5, 0.3641], ["N", 0.5, 0.8333, 0.3641], ["N", 0.5, 0.3333, 0.3641], ["N", 0.6667, 0.6667, 0.3641], ["N", 0.8333, 1.0, 0.3641], ["N", 0.6667, 0.1667, 0.3641], ["N", 0.8333, 0.5, 0.3641], ["N", 0.0, 0.8333, 0.3641], ["N", 1.0, 0.3333, 0.3641], ["H", 0.3333, 1.0, 0.3423], ["H", 0.1667, 0.1667, 0.3423], ["H", 0.3333, 0.5, 0.3423], ["H", 0.5, 0.8333, 0.3423], ["H", 0.6667, 0.6667, 0.3423], ["H", 0.6667, 0.1667, 0.3423], ["H", 0.8333, 0.5, 0.3423], ["H", 0.0, 0.8333, 0.3423], ["H", 1.0, 0.3333, 0.3423], ["Ga", 0.0002, 0.5049, 0.003], ["Ga", 0.1675, 0.8348, 0.0028], ["Ga", 0.0012, 0.9999, 0.0], ["Ga", 0.1639, 0.3378, 1.0], ["Ga", 0.3349, 0.6645, 0.9992], ["Ga", 0.3369, 0.1681, 0.001], ["Ga", 0.4918, 0.4917, 0.0004], ["Ga", 0.6651, 0.8338, 0.0011], ["Ga", 0.4962, 0.9975, 0.9987], ["Ga", 0.6817, 0.3336, 0.9975], ["Ga", 0.8312, 0.6667, 0.001], ["Ga", 0.8299, 0.1618, 0.9993], ["N", 0.1731, 0.6708, 0.0146], ["N", 0.3335, 0.001, 0.0139], ["N", 0.1689, 0.1703, 0.0125], ["N", 0.3314, 0.4994, 0.015], ["N", 0.4979, 0.8334, 0.0133], ["N", 0.5089, 0.3324, 0.0122], ["N", 0.6607, 0.6625, 0.0124], ["N", 0.8345, 0.9985, 0.0145], ["N", 0.6626, 0.1586, 0.0131], ["N", 0.8336, 0.5039, 0.0152], ["N", 0.0002, 0.8337, 0.0144], ["N", 0.9937, 0.3318, 0.0139], ["Ga", 0.1684, 0.6672, 0.0561], ["Ga", 0.3343, 0.0004, 0.0559], ["Ga", 0.1668, 0.1674, 0.0551], ["Ga", 0.333, 0.5003, 0.0559], ["Ga", 0.4994, 0.8335, 0.0551], ["Ga", 0.5026, 0.3336, 0.0548], ["Ga", 0.6657, 0.666, 0.0552], ["Ga", 0.8336, 0.0003, 0.0556], ["Ga", 0.6663, 0.1656, 0.0548], ["Ga", 0.8326, 0.4999, 0.056], ["Ga", 0.9997, 0.8334, 0.0559], ["Ga", 0.9987, 0.3324, 0.0555], ["N", 0.0, 0.5, 0.0692], ["N", 0.1667, 0.8333, 0.0692], ["N", 0.0, 0.0, 0.0692], ["N", 0.1667, 0.3333, 0.0692], ["N", 0.3333, 0.6667, 0.0692], ["N", 0.3333, 0.1667, 0.0692], ["N", 0.5, 0.5, 0.0692], ["N", 0.6667, 0.8333, 0.0692], ["N", 0.5, 0.0, 0.0692], ["N", 0.6667, 0.3333, 0.0692], ["N", 0.8333, 0.6667, 0.0692], ["N", 0.8333, 0.1667, 0.0692], ["Ga", 0.0, 0.5, 0.1111], ["Ga", 0.1667, 0.8333, 0.1111], ["Ga", 0.0, 0.0, 0.1111], ["Ga", 0.1667, 0.3333, 0.1111], ["Ga", 0.3333, 0.6667, 0.1111], ["Ga", 0.3333, 0.1667, 0.1111], ["Ga", 0.5, 0.5, 0.1111], ["Ga", 0.6667, 0.8333, 0.1111], ["Ga", 0.5, 0.0, 0.1111], ["Ga", 0.6667, 0.3333, 0.1111], ["Ga", 0.8333, 0.6667, 0.1111], ["Ga", 0.8333, 0.1667, 0.1111], ["N", 0.1667, 0.6667, 0.1247], ["N", 0.3333, 1.0, 0.1247], ["N", 0.1667, 0.1667, 0.1247], ["N", 0.3333, 0.5, 0.1247], ["N", 0.5, 0.8333, 0.1247], ["N", 0.5, 0.3333, 0.1247], ["N", 0.6667, 0.6667, 0.1247], ["N", 0.8333, 1.0, 0.1247], ["N", 0.6667, 0.1667, 0.1247], ["N", 0.8333, 0.5, 0.1247], ["N", 0.0, 0.8333, 0.1247], ["N", 1.0, 0.3333, 0.1247], ["Ga", 0.1667, 0.6667, 0.1666], ["Ga", 0.3333, 1.0, 0.1666], ["Ga", 0.1667, 0.1667, 0.1666], ["Ga", 0.3333, 0.5, 0.1666], ["Ga", 0.5, 0.8333, 0.1666], ["Ga", 0.5, 0.3333, 0.1666], ["Ga", 0.6667, 0.6667, 0.1666], ["Ga", 0.8333, 1.0, 0.1666], ["Ga", 0.6667, 0.1667, 0.1666], ["Ga", 0.8333, 0.5, 0.1666], ["Ga", 0.0, 0.8333, 0.1666], ["Ga", 1.0, 0.3333, 0.1666], ["N", 0.0, 0.5, 0.1803], ["N", 0.1667, 0.8333, 0.1803], ["N", 0.0, 0.0, 0.1803], ["N", 0.1667, 0.3333, 0.1803], ["N", 0.3333, 0.6667, 0.1803], ["N", 0.3333, 0.1667, 0.1803], ["N", 0.5, 0.5, 0.1803], ["N", 0.6667, 0.8333, 0.1803], ["N", 0.5, 0.0, 0.1803], ["N", 0.6667, 0.3333, 0.1803], ["N", 0.8333, 0.6667, 0.1803], ["N", 0.8333, 0.1667, 0.1803], ["Ga", 0.0, 0.5, 0.2221], ["Ga", 0.1667, 0.8333, 0.2221], ["Ga", 0.0, 0.0, 0.2221], ["Ga", 0.1667, 0.3333, 0.2221], ["Ga", 0.3333, 0.6667, 0.2221], ["Ga", 0.3333, 0.1667, 0.2221], ["Ga", 0.5, 0.5, 0.2221], ["Ga", 0.6667, 0.8333, 0.2221], ["Ga", 0.5, 0.0, 0.2221], ["Ga", 0.6667, 0.3333, 0.2221], ["Ga", 0.8333, 0.6667, 0.2221], ["Ga", 0.8333, 0.1667, 0.2221], ["N", 0.1667, 0.6667, 0.2358], ["N", 0.3333, 1.0, 0.2358], ["N", 0.1667, 0.1667, 0.2358], ["N", 0.3333, 0.5, 0.2358], ["N", 0.5, 0.8333, 0.2358], ["N", 0.5, 0.3333, 0.2358], ["N", 0.6667, 0.6667, 0.2358], ["N", 0.8333, 1.0, 0.2358], ["N", 0.6667, 0.1667, 0.2358], ["N", 0.8333, 0.5, 0.2358], ["N", 0.0, 0.8333, 0.2358], ["N", 1.0, 0.3333, 0.2358], ["H", 0.3333, 1.0, 0.2576], ["H", 0.1667, 0.1667, 0.2576], ["H", 0.3333, 0.5, 0.2576], ["H", 0.5, 0.8333, 0.2576], ["H", 0.6667, 0.6667, 0.2576], ["H", 0.6667, 0.1667, 0.2576], ["H", 0.8333, 0.5, 0.2576], ["H", 0.0, 0.8333, 0.2576], ["H", 1.0, 0.3333, 0.2576], ["O", 0.5088, 0.8514, 0.795], ["O", 0.5907, 0.9114, 0.6811], ["Ge", 0.5446, 0.7534, 0.8211], ["O", 0.9825, 0.7842, 0.6813], ["O", 0.9579, 0.5416, 0.693], ["Sm", 0.6458, 0.5745, 0.7259], ["Ge", 0.3131, 0.0488, 0.7119], ["O", 0.1699, 0.6525, 0.8692], ["O", 0.8444, 0.6937, 0.8336], ["O", 0.4443, 0.7548, 0.7371], ["Ge", 0.9967, 0.6827, 0.9493], ["O", 0.8894, 0.6904, 0.7333], ["O", 0.3027, 0.611, 0.6881], ["O", 0.1919, 0.435, 0.846], ["Ge", 0.2773, 0.6343, 0.7249], ["Sm", 0.3294, 0.9223, 0.8065], ["Ge", 0.1999, 0.0086, 0.8765], ["Ge", 0.5218, 0.9046, 0.7582], ["O", 0.8569, 0.1391, 0.9597], ["O", 0.6097, 0.6794, 0.6912], ["O", 0.8893, 0.0031, 0.6909], ["O", 0.1778, 0.5039, 0.9152], ["O", 0.2395, 0.4752, 0.7414], ["O", 0.7091, 0.3226, 0.8776], ["O", 0.8608, 0.1507, 0.6415], ["O", 0.2793, 0.9576, 0.8509], ["Ge", 0.8595, 0.0009, 0.6557], ["O", 0.7767, 0.2916, 0.7903], ["Sm", 0.937, 0.351, 0.941], ["O", 0.9992, 0.1848, 0.7481], ["O", 0.01, 0.6355, 0.9142], ["O", 0.0035, 0.991, 0.638], ["Sm", 0.8967, 0.7539, 0.7859], ["O", 0.7122, 0.8513, 0.6397], ["Ge", 0.438, 0.337, 0.6541], ["O", 0.3749, 0.4002, 0.6812], ["O", 0.6215, 0.0415, 0.9015], ["O", 0.3456, 0.1437, 0.9605], ["O", 0.1922, 0.873, 0.6373], ["O", 0.1532, 0.6819, 0.7337], ["O", 0.7025, 0.3959, 0.7326], ["Ge", 0.0664, 0.3646, 0.7516], ["O", 0.5974, 0.4095, 0.8061], ["Sm", 0.5398, 0.8503, 0.925], ["Ge", 0.6197, 0.3084, 0.6997], ["Ge", 0.1757, 0.6567, 0.9056], ["O", 0.1064, 0.8569, 0.8027], ["O", 0.5483, 0.1117, 0.8124], ["O", 0.8491, 0.6778, 0.9613], ["O", 0.8898, 0.9202, 0.76], ["Sm", 0.8294, 0.8312, 0.8704], ["O", 0.4062, 0.4229, 0.9641], ["O", 0.4826, 0.4356, 0.8649], ["Sm", 0.0556, 0.7326, 0.8418], ["Sm", 0.916, 0.3259, 0.6794], ["O", 0.7861, 0.1498, 0.8484], ["O", 0.4754, 0.4031, 0.7574], ["O", 0.2999, 0.2168, 0.6332], ["O", 0.6771, 0.8613, 0.9619], ["Ge", 0.3053, 0.4945, 0.9418], ["O", 0.4632, 0.2053, 0.7226], ["O", 0.5405, 0.3807, 0.9206], ["O", 0.3662, 0.6596, 0.9603], ["O", 0.6923, 0.0121, 0.7453], ["Ge", 0.5354, 0.0302, 0.6736], ["Sm", 0.5648, 0.2544, 0.7692], ["Ge", 0.846, 0.0492, 0.7639], ["Ge", 0.2575, 0.6083, 0.8413], ["O", 0.3816, 0.9564, 0.6941], ["O", 0.9208, 0.4969, 0.8314], ["O", 0.0623, 0.4052, 0.7879], ["O", 0.8607, 0.6814, 0.6366], ["O", 0.3128, 0.8183, 0.917], ["O", 0.0368, 0.8528, 0.8796], ["O", 0.4326, 0.73, 0.8502], ["Ge", 0.5383, 0.5094, 0.7876], ["O", 0.2941, 0.058, 0.9109], ["O", 0.7168, 0.6282, 0.8892], ["O", 0.1575, 0.8465, 0.9602], ["O", 0.1456, 0.382, 0.9628], ["O", 0.0938, 0.3236, 0.6921], ["O", 0.4552, 0.5789, 0.8081], ["Ge", 0.9369, 0.4504, 0.7973], ["O", 0.674, 0.6585, 0.771], ["O", 0.9321, 0.5683, 0.7725], ["O", 0.7073, 0.8387, 0.8349], ["O", 0.5037, 0.2378, 0.6692], ["Ge", 0.3163, 0.9638, 0.9393], ["O", 0.8118, 0.0684, 0.7991], ["Ge", 0.2422, 0.439, 0.6737], ["O", 0.5588, 0.4771, 0.6339], ["Ge", 0.3821, 0.286, 0.9376], ["O", 0.1464, 0.1279, 0.8698], ["O", 0.4596, 0.9728, 0.9584], ["O", 0.9153, 0.2575, 0.8984], ["Ge", 0.7186, 0.1436, 0.8146], ["O", 0.2634, 0.3246, 0.9199], ["O", 0.4412, 0.6733, 0.6374], ["Ge", 0.0979, 0.9203, 0.6586], ["Sm", 0.1273, 0.3018, 0.8809], ["O", 0.2152, 0.6914, 0.815], ["O", 0.4397, 0.0032, 0.7614], ["O", 0.948, 0.3965, 0.7322], ["Ge", 0.8774, 0.5921, 0.6655], ["O", 0.9906, 0.9851, 0.9607], ["O", 0.1888, 0.0478, 0.6852], ["O", 0.9189, 0.4685, 0.6423], ["O", 0.4622, 0.6009, 0.916], ["Ge", 0.9631, 0.5734, 0.7325], ["Ge", 0.7423, 0.1883, 0.8827], ["Ge", 0.5409, 0.5131, 0.8975], ["O", 0.6817, 0.1883, 0.6902], ["Ge", 0.5583, 0.7535, 0.6657], ["O", 0.035, 0.5611, 0.9648], ["Ge", 0.8446, 0.9802, 0.9462], ["Sm", 0.9937, 0.9223, 0.7192], ["O", 0.7051, 0.486, 0.6824], ["Sm", 0.6947, 0.4689, 0.8498], ["O", 0.5295, 0.0432, 0.6374], ["O", 0.7935, 0.9268, 0.9113], ["O", 0.1795, 0.4209, 0.6381], ["O", 0.7641, 0.3333, 0.9643], ["O", 0.1936, 0.9873, 0.7389]]}, "structure_after_r2scan": {"lattice_angstrom": [[9.567, 5.524, 0.0], [-9.567, 5.524, 0.0], [0.0, 0.0, 46.77]], "sites_fractional": [["Ga", 0.995, 0.4986, 0.6045], ["Ga", 0.1693, 0.8378, 0.5992], ["Ga", 0.0023, 0.9986, 0.5967], ["Ga", 0.1765, 0.3377, 0.6052], ["Ga", 0.3423, 0.668, 0.6024], ["Ga", 0.329, 0.1707, 0.5985], ["Ga", 0.5056, 0.5038, 0.5976], ["Ga", 0.6688, 0.8348, 0.5979], ["Ga", 0.5007, 0.004, 0.5991], ["Ga", 0.6686, 0.3339, 0.5935], ["Ga", 0.8336, 0.6669, 0.5986], ["Ga", 0.8398, 0.1677, 0.6007], ["N", 0.1689, 0.6657, 0.5898], ["N", 0.3359, 0.0063, 0.5854], ["N", 0.1612, 0.1689, 0.585], ["N", 0.3358, 0.5006, 0.5867], ["N", 0.5024, 0.8377, 0.5861], ["N", 0.5018, 0.3323, 0.5846], ["N", 0.6706, 0.6713, 0.5847], ["N", 0.8354, 0.0015, 0.5856], ["N", 0.6741, 0.1689, 0.586], ["N", 0.835, 0.501, 0.5854], ["N", 0.0021, 0.8329, 0.5846], ["N", 0.0043, 0.3374, 0.5888], ["Ga", 0.1668, 0.6655, 0.5462], ["Ga", 0.3335, 0.0011, 0.5442], ["Ga", 0.1657, 0.1683, 0.5441], ["Ga", 0.332, 0.4993, 0.5452], ["Ga", 0.4995, 0.8332, 0.5445], ["Ga", 0.4992, 0.3329, 0.5432], ["Ga", 0.6674, 0.6674, 0.5437], ["Ga", 0.8336, 0.0006, 0.544], ["Ga", 0.6681, 0.1658, 0.5439], ["Ga", 0.8355, 0.5015, 0.5438], ["Ga", 0.0006, 0.8334, 0.5437], ["Ga", 0.0017, 0.3346, 0.5464], ["N", 0.0, 0.5, 0.5307], ["N", 0.1667, 0.8333, 0.5307], ["N", 0.0, 0.0, 0.5307], ["N", 0.1667, 0.3333, 0.5307], ["N", 0.3333, 0.6667, 0.5307], ["N", 0.3333, 0.1667, 0.5307], ["N", 0.5, 0.5, 0.5307], ["N", 0.6667, 0.8333, 0.5307], ["N", 0.5, 0.0, 0.5307], ["N", 0.6667, 0.3333, 0.5307], ["N", 0.8333, 0.6667, 0.5307], ["N", 0.8333, 0.1667, 0.5307], ["Ga", 0.0, 0.5, 0.4888], ["Ga", 0.1667, 0.8333, 0.4888], ["Ga", 0.0, 0.0, 0.4888], ["Ga", 0.1667, 0.3333, 0.4888], ["Ga", 0.3333, 0.6667, 0.4888], ["Ga", 0.3333, 0.1667, 0.4888], ["Ga", 0.5, 0.5, 0.4888], ["Ga", 0.6667, 0.8333, 0.4888], ["Ga", 0.5, 0.0, 0.4888], ["Ga", 0.6667, 0.3333, 0.4888], ["Ga", 0.8333, 0.6667, 0.4888], ["Ga", 0.8333, 0.1667, 0.4888], ["N", 0.1667, 0.6667, 0.4752], ["N", 0.3333, 1.0, 0.4752], ["N", 0.1667, 0.1667, 0.4752], ["N", 0.3333, 0.5, 0.4752], ["N", 0.5, 0.8333, 0.4752], ["N", 0.5, 0.3333, 0.4752], ["N", 0.6667, 0.6667, 0.4752], ["N", 0.8333, 1.0, 0.4752], ["N", 0.6667, 0.1667, 0.4752], ["N", 0.8333, 0.5, 0.4752], ["N", 0.0, 0.8333, 0.4752], ["N", 1.0, 0.3333, 0.4752], ["Ga", 0.1667, 0.6667, 0.4333], ["Ga", 0.3333, 1.0, 0.4333], ["Ga", 0.1667, 0.1667, 0.4333], ["Ga", 0.3333, 0.5, 0.4333], ["Ga", 0.5, 0.8333, 0.4333], ["Ga", 0.5, 0.3333, 0.4333], ["Ga", 0.6667, 0.6667, 0.4333], ["Ga", 0.8333, 1.0, 0.4333], ["Ga", 0.6667, 0.1667, 0.4333], ["Ga", 0.8333, 0.5, 0.4333], ["Ga", 0.0, 0.8333, 0.4333], ["Ga", 1.0, 0.3333, 0.4333], ["N", 0.0, 0.5, 0.4196], ["N", 0.1667, 0.8333, 0.4196], ["N", 0.0, 0.0, 0.4196], ["N", 0.1667, 0.3333, 0.4196], ["N", 0.3333, 0.6667, 0.4196], ["N", 0.3333, 0.1667, 0.4196], ["N", 0.5, 0.5, 0.4196], ["N", 0.6667, 0.8333, 0.4196], ["N", 0.5, 0.0, 0.4196], ["N", 0.6667, 0.3333, 0.4196], ["N", 0.8333, 0.6667, 0.4196], ["N", 0.8333, 0.1667, 0.4196], ["Ga", 0.0, 0.5, 0.3778], ["Ga", 0.1667, 0.8333, 0.3778], ["Ga", 0.0, 0.0, 0.3778], ["Ga", 0.1667, 0.3333, 0.3778], ["Ga", 0.3333, 0.6667, 0.3778], ["Ga", 0.3333, 0.1667, 0.3778], ["Ga", 0.5, 0.5, 0.3778], ["Ga", 0.6667, 0.8333, 0.3778], ["Ga", 0.5, 0.0, 0.3778], ["Ga", 0.6667, 0.3333, 0.3778], ["Ga", 0.8333, 0.6667, 0.3778], ["Ga", 0.8333, 0.1667, 0.3778], ["N", 0.1667, 0.6667, 0.3641], ["N", 0.3333, 1.0, 0.3641], ["N", 0.1667, 0.1667, 0.3641], ["N", 0.3333, 0.5, 0.3641], ["N", 0.5, 0.8333, 0.3641], ["N", 0.5, 0.3333, 0.3641], ["N", 0.6667, 0.6667, 0.3641], ["N", 0.8333, 1.0, 0.3641], ["N", 0.6667, 0.1667, 0.3641], ["N", 0.8333, 0.5, 0.3641], ["N", 0.0, 0.8333, 0.3641], ["N", 1.0, 0.3333, 0.3641], ["H", 0.3333, 1.0, 0.3423], ["H", 0.1667, 0.1667, 0.3423], ["H", 0.3333, 0.5, 0.3423], ["H", 0.5, 0.8333, 0.3423], ["H", 0.6667, 0.6667, 0.3423], ["H", 0.6667, 0.1667, 0.3423], ["H", 0.8333, 0.5, 0.3423], ["H", 0.0, 0.8333, 0.3423], ["H", 1.0, 0.3333, 0.3423], ["Ga", 0.9987, 0.5026, 0.0028], ["Ga", 0.1648, 0.8326, 0.0024], ["Ga", 0.9997, 0.9984, 0.0], ["Ga", 0.161, 0.336, 0.0006], ["Ga", 0.3326, 0.6631, 0.9999], ["Ga", 0.3347, 0.1661, 0.001], ["Ga", 0.4898, 0.4905, 0.001], ["Ga", 0.6637, 0.8321, 0.0017], ["Ga", 0.4936, 0.9961, 0.9987], ["Ga", 0.6783, 0.3318, 0.9974], ["Ga", 0.8295, 0.6647, 0.0005], ["Ga", 0.8283, 0.1593, 0.9994], ["N", 0.1707, 0.6696, 0.0147], ["N", 0.3306, 0.9988, 0.014], ["N", 0.1673, 0.1687, 0.0126], ["N", 0.3295, 0.4979, 0.0154], ["N", 0.4967, 0.8326, 0.0135], ["N", 0.5061, 0.3304, 0.0126], ["N", 0.6598, 0.6608, 0.0127], ["N", 0.8336, 0.9972, 0.0147], ["N", 0.6612, 0.1572, 0.0131], ["N", 0.8321, 0.5023, 0.015], ["N", 0.9981, 0.832, 0.0143], ["N", 0.9906, 0.3298, 0.0142], ["Ga", 0.168, 0.6671, 0.056], ["Ga", 0.3338, 0.9999, 0.0558], ["Ga", 0.1666, 0.1672, 0.055], ["Ga", 0.3327, 0.5001, 0.0561], ["Ga", 0.4991, 0.8336, 0.0552], ["Ga", 0.5022, 0.3332, 0.0548], ["Ga", 0.6658, 0.6657, 0.0552], ["Ga", 0.8337, 0.0004, 0.0557], ["Ga", 0.666, 0.1654, 0.0547], ["Ga", 0.8324, 0.4999, 0.0558], ["Ga", 0.9994, 0.8331, 0.0558], ["Ga", 0.9982, 0.3323, 0.0556], ["N", 0.0, 0.5, 0.0692], ["N", 0.1667, 0.8333, 0.0692], ["N", 0.0, 0.0, 0.0692], ["N", 0.1667, 0.3333, 0.0692], ["N", 0.3333, 0.6667, 0.0692], ["N", 0.3333, 0.1667, 0.0692], ["N", 0.5, 0.5, 0.0692], ["N", 0.6667, 0.8333, 0.0692], ["N", 0.5, 0.0, 0.0692], ["N", 0.6667, 0.3333, 0.0692], ["N", 0.8333, 0.6667, 0.0692], ["N", 0.8333, 0.1667, 0.0692], ["Ga", 0.0, 0.5, 0.1111], ["Ga", 0.1667, 0.8333, 0.1111], ["Ga", 0.0, 0.0, 0.1111], ["Ga", 0.1667, 0.3333, 0.1111], ["Ga", 0.3333, 0.6667, 0.1111], ["Ga", 0.3333, 0.1667, 0.1111], ["Ga", 0.5, 0.5, 0.1111], ["Ga", 0.6667, 0.8333, 0.1111], ["Ga", 0.5, 0.0, 0.1111], ["Ga", 0.6667, 0.3333, 0.1111], ["Ga", 0.8333, 0.6667, 0.1111], ["Ga", 0.8333, 0.1667, 0.1111], ["N", 0.1667, 0.6667, 0.1247], ["N", 0.3333, 1.0, 0.1247], ["N", 0.1667, 0.1667, 0.1247], ["N", 0.3333, 0.5, 0.1247], ["N", 0.5, 0.8333, 0.1247], ["N", 0.5, 0.3333, 0.1247], ["N", 0.6667, 0.6667, 0.1247], ["N", 0.8333, 1.0, 0.1247], ["N", 0.6667, 0.1667, 0.1247], ["N", 0.8333, 0.5, 0.1247], ["N", 0.0, 0.8333, 0.1247], ["N", 1.0, 0.3333, 0.1247], ["Ga", 0.1667, 0.6667, 0.1666], ["Ga", 0.3333, 1.0, 0.1666], ["Ga", 0.1667, 0.1667, 0.1666], ["Ga", 0.3333, 0.5, 0.1666], ["Ga", 0.5, 0.8333, 0.1666], ["Ga", 0.5, 0.3333, 0.1666], ["Ga", 0.6667, 0.6667, 0.1666], ["Ga", 0.8333, 1.0, 0.1666], ["Ga", 0.6667, 0.1667, 0.1666], ["Ga", 0.8333, 0.5, 0.1666], ["Ga", 0.0, 0.8333, 0.1666], ["Ga", 1.0, 0.3333, 0.1666], ["N", 0.0, 0.5, 0.1803], ["N", 0.1667, 0.8333, 0.1803], ["N", 0.0, 0.0, 0.1803], ["N", 0.1667, 0.3333, 0.1803], ["N", 0.3333, 0.6667, 0.1803], ["N", 0.3333, 0.1667, 0.1803], ["N", 0.5, 0.5, 0.1803], ["N", 0.6667, 0.8333, 0.1803], ["N", 0.5, 0.0, 0.1803], ["N", 0.6667, 0.3333, 0.1803], ["N", 0.8333, 0.6667, 0.1803], ["N", 0.8333, 0.1667, 0.1803], ["Ga", 0.0, 0.5, 0.2221], ["Ga", 0.1667, 0.8333, 0.2221], ["Ga", 0.0, 0.0, 0.2221], ["Ga", 0.1667, 0.3333, 0.2221], ["Ga", 0.3333, 0.6667, 0.2221], ["Ga", 0.3333, 0.1667, 0.2221], ["Ga", 0.5, 0.5, 0.2221], ["Ga", 0.6667, 0.8333, 0.2221], ["Ga", 0.5, 0.0, 0.2221], ["Ga", 0.6667, 0.3333, 0.2221], ["Ga", 0.8333, 0.6667, 0.2221], ["Ga", 0.8333, 0.1667, 0.2221], ["N", 0.1667, 0.6667, 0.2358], ["N", 0.3333, 1.0, 0.2358], ["N", 0.1667, 0.1667, 0.2358], ["N", 0.3333, 0.5, 0.2358], ["N", 0.5, 0.8333, 0.2358], ["N", 0.5, 0.3333, 0.2358], ["N", 0.6667, 0.6667, 0.2358], ["N", 0.8333, 1.0, 0.2358], ["N", 0.6667, 0.1667, 0.2358], ["N", 0.8333, 0.5, 0.2358], ["N", 0.0, 0.8333, 0.2358], ["N", 1.0, 0.3333, 0.2358], ["H", 0.3333, 1.0, 0.2576], ["H", 0.1667, 0.1667, 0.2576], ["H", 0.3333, 0.5, 0.2576], ["H", 0.5, 0.8333, 0.2576], ["H", 0.6667, 0.6667, 0.2576], ["H", 0.6667, 0.1667, 0.2576], ["H", 0.8333, 0.5, 0.2576], ["H", 0.0, 0.8333, 0.2576], ["H", 1.0, 0.3333, 0.2576], ["O", 0.5049, 0.8627, 0.7923], ["O", 0.5907, 0.9226, 0.6789], ["Ge", 0.5423, 0.7579, 0.8158], ["O", 0.9852, 0.7819, 0.6816], ["O", 0.9404, 0.5332, 0.6935], ["Sm", 0.614, 0.5692, 0.7227], ["Ge", 0.3122, 0.0624, 0.7105], ["O", 0.1864, 0.6544, 0.8689], ["O", 0.8306, 0.6744, 0.8381], ["O", 0.4201, 0.7552, 0.7351], ["Ge", 0.9935, 0.6785, 0.9486], ["O", 0.8634, 0.6813, 0.7333], ["O", 0.2677, 0.6, 0.6891], ["O", 0.1864, 0.4383, 0.8414], ["Ge", 0.2486, 0.6307, 0.7257], ["Sm", 0.2988, 0.9201, 0.8009], ["Ge", 0.1816, 0.9927, 0.8766], ["Ge", 0.5155, 0.9068, 0.7548], ["O", 0.849, 0.1337, 0.9599], ["O", 0.5934, 0.6864, 0.6885], ["O", 0.8809, 0.9936, 0.6903], ["O", 0.1691, 0.4971, 0.9157], ["O", 0.227, 0.4782, 0.7431], ["O", 0.7103, 0.32, 0.879], ["O", 0.8529, 0.1448, 0.6407], ["O", 0.2605, 0.9527, 0.849], ["Ge", 0.8495, 0.995, 0.6553], ["O", 0.7523, 0.282, 0.7904], ["Sm", 0.9222, 0.3439, 0.9378], ["O", 0.9896, 0.1754, 0.7488], ["O", 0.0053, 0.6242, 0.9138], ["O", 0.9967, 0.99, 0.6379], ["Sm", 0.8438, 0.728, 0.7898], ["O", 0.7019, 0.8487, 0.6381], ["Ge", 0.439, 0.3575, 0.6537], ["O", 0.3766, 0.4086, 0.6833], ["O", 0.6198, 0.0457, 0.9041], ["O", 0.3437, 0.1414, 0.9605], ["O", 0.1938, 0.8897, 0.6366], ["O", 0.1212, 0.6709, 0.7357], ["O", 0.7035, 0.4018, 0.7301], ["Ge", 0.0531, 0.3555, 0.7508], ["O", 0.5968, 0.4412, 0.8032], ["Sm", 0.5342, 0.8448, 0.9258], ["Ge", 0.6208, 0.3189, 0.6962], ["Ge", 0.1738, 0.6515, 0.9052], ["O", 0.0694, 0.8371, 0.8022], ["O", 0.5196, 0.117, 0.8117], ["O", 0.8468, 0.676, 0.9608], ["O", 0.8789, 0.9158, 0.7634], ["Sm", 0.8249, 0.8357, 0.8686], ["O", 0.4059, 0.4242, 0.9649], ["O", 0.409, 0.4006, 0.8685], ["Sm", 0.0462, 0.7153, 0.8425], ["Sm", 0.9179, 0.3232, 0.6788], ["O", 0.73, 0.1067, 0.8479], ["O", 0.4424, 0.3897, 0.7565], ["O", 0.2996, 0.2466, 0.6314], ["O", 0.677, 0.8545, 0.9628], ["Ge", 0.2926, 0.4884, 0.9429], ["O", 0.4613, 0.2263, 0.718], ["O", 0.5325, 0.381, 0.9194], ["O", 0.3573, 0.6547, 0.9612], ["O", 0.6875, 0.9978, 0.7423], ["Ge", 0.5298, 0.0368, 0.672], ["Sm", 0.5519, 0.2592, 0.7671], ["Ge", 0.8334, 0.0436, 0.7646], ["Ge", 0.269, 0.6138, 0.8388], ["O", 0.3785, 0.9672, 0.6929], ["O", 0.9012, 0.4773, 0.8312], ["O", 0.041, 0.3913, 0.7872], ["O", 0.8649, 0.6894, 0.6362], ["O", 0.3047, 0.8142, 0.9174], ["O", 0.0236, 0.8335, 0.8821], ["O", 0.4463, 0.7392, 0.8476], ["Ge", 0.5043, 0.509, 0.7843], ["O", 0.2818, 0.049, 0.9103], ["O", 0.6728, 0.6171, 0.8839], ["O", 0.1521, 0.8428, 0.9601], ["O", 0.1369, 0.3785, 0.964], ["O", 0.0914, 0.3086, 0.6957], ["O", 0.4247, 0.5798, 0.8055], ["Ge", 0.9164, 0.4353, 0.7967], ["O", 0.6283, 0.662, 0.7665], ["O", 0.8992, 0.5487, 0.7727], ["O", 0.7119, 0.8104, 0.8233], ["O", 0.5076, 0.2538, 0.6645], ["Ge", 0.3099, 0.9608, 0.939], ["O", 0.7894, 0.0685, 0.7985], ["Ge", 0.2324, 0.4328, 0.6767], ["O", 0.5486, 0.5074, 0.6348], ["Ge", 0.3812, 0.2879, 0.939], ["O", 0.1068, 0.0941, 0.8683], ["O", 0.4512, 0.9678, 0.9589], ["O", 0.9137, 0.2464, 0.8943], ["Ge", 0.6839, 0.131, 0.8138], ["O", 0.2533, 0.3152, 0.9227], ["O", 0.4113, 0.6852, 0.639], ["Ge", 0.0913, 0.9212, 0.6589], ["Sm", 0.1528, 0.3061, 0.8777], ["O", 0.2163, 0.6942, 0.8136], ["O", 0.4452, 0.0155, 0.7572], ["O", 0.9321, 0.3836, 0.7317], ["Ge", 0.8782, 0.5967, 0.6651], ["O", 0.9898, 0.9857, 0.9608], ["O", 0.1837, 0.0534, 0.6846], ["O", 0.9219, 0.4766, 0.6417], ["O", 0.4432, 0.5942, 0.9166], ["Ge", 0.9257, 0.5539, 0.733], ["Ge", 0.7368, 0.1797, 0.8821], ["Ge", 0.5076, 0.5005, 0.8968], ["O", 0.6749, 0.1932, 0.6883], ["Ge", 0.5471, 0.7621, 0.663], ["O", 0.0281, 0.5563, 0.9648], ["Ge", 0.8417, 0.9767, 0.9464], ["Sm", 0.9875, 0.919, 0.7222], ["O", 0.6996, 0.4942, 0.6797], ["Sm", 0.6732, 0.4527, 0.8497], ["O", 0.5215, 0.0521, 0.636], ["O", 0.788, 0.9199, 0.9119], ["O", 0.1631, 0.4067, 0.6413], ["O", 0.7495, 0.3308, 0.9632], ["O", 0.205, 0.0052, 0.7397]]}, "definitions": "The barrier for holes is the channel's valence edge less the insulator's, and that for electrons is the insulator's conduction edge less the channel's. By our own rule, the glass's valence edge passes over one filled level for every 20 anions, which in oxides usually puts it 0.2 to 0.7 eV under the highest, and with nitrogen can put it further. Its conduction edge passes over up to as many empty levels that are spread over fewer than ten atoms.", "run_times": ["r²SCAN and HSE06 on the channel's crystal in our DFT code (4 atoms): 11 s on 16 vCPUs (Intel Xeon).", "melt, quench and vibrations of the glass with PET-MAD, 6 runs (114 atoms): 2,715 to 2,934 s each on 4 vCPUs (AMD EPYC).", "r²SCAN relaxation of the glass in our DFT code, 6 runs (114 atoms): 329 to 1,053 s each on 16 vCPUs (Intel Xeon).", "levels of the glass in our DFT code, once with HSE06 and twice with dielectric-dependent PBE0, 6 runs (114 atoms): 584 to 788 s each on 16 vCPUs (Intel Xeon).", "melt and quench of the insulator on the channel with PET-MAD, 10 runs (291 atoms): 1,338 to 1,993 s each on 16 vCPUs (AMD EPYC).", "r²SCAN relaxation of the stack in our DFT code, 10 runs (381 atoms): 588 to 1,429 s each on 16 vCPUs (Intel Xeon)."]}